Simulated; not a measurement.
{"formula": "GaPO4", "space_group": "C222_1", "property": "infrared spectrum", "method": {"name": "r²SCAN, from the harmonic vibrations at Γ and the Born charges", "program": "dft", "known_error": "In our tests of r²SCAN on 200 measured infrared and Raman lines of 41 crystals, half of the frequencies were within 1.6% and nine in ten within 7%, soft ones worst, but no intensity was compared with a measurement."}, "notes": ["By symmetry, the optical modes are 8A, seen in Raman spectra alone; and 9B1 + 8B2 + 8B3, seen in both Raman and infrared spectra.", "Only a few kinds of bond are examined in naming a mode's motion, so it may also stretch others.", "The lines are at their harmonic, transverse frequencies. Stability away from Γ wasn't calculated. Intensities are areas, averaged over directions and for a mole of the formula as it's written. A relative one has the largest as 100, and is null where symmetry forbids the line. Brackets give the direction of the field that is absorbed. Only the main shares of the kinetic energy are given.", "The remaining notes are on the crystal's structure and ground state.", "A real form can lie above another if it is made at high pressure or temperature. DFT can also misrank two forms, as r²SCAN puts rutile above anatase, and hcp Co above bcc.", "The gap in r²SCAN is typically 20 to 30% too narrow, by our tests."], "caution": "Some of these results are doubtful; see the notes after them.", "structure": {"cell": {"a": 6.963, "b": 6.986, "c": 6.887}, "sites": [["Ga", "4a", 0.1842, 0, 0], ["P", "4b", 0, 0.3198, 0.25], ["O", "8c", 0.0272, 0.1984, 0.0664], ["O", "8c", 0.1773, 0.4463, 0.2827]], "relaxed_in": "r²SCAN", "starting_structure": "a measured one from the Crystallography Open Database"}, "values": {"infrared_active_lines": 25, "strongest_line_cm-1": 1057, "its_intensity_km_per_mol": 1025, "total_intensity_km_per_mol": 4047, "highest_polar_longitudinal_frequency_cm-1": 1209, "lines": [{"frequency_cm-1": 65, "symmetry": "B1 (∥ c)", "relative_intensity": 0, "raman_active": true, "kinetic_energy": "O 81%, Ga 15%", "motion": "turns PO₄ groups"}, {"frequency_cm-1": 102, "symmetry": "B1 (∥ c)", "relative_intensity": 0, "raman_active": true, "kinetic_energy": "O 53%, Ga 36%"}, {"frequency_cm-1": 134, "symmetry": "B3 (∥ a)", "relative_intensity": 1, "raman_active": true, "kinetic_energy": "O 78%, P 17%", "motion": "shifts PO₄ groups"}, {"frequency_cm-1": 146, "symmetry": "A", "relative_intensity": null, "raman_active": true, "kinetic_energy": "Ga 50%, O 31%, P 19%"}, {"frequency_cm-1": 147, "symmetry": "B2 (∥ b)", "relative_intensity": 0, "raman_active": true, "kinetic_energy": "O 53%, Ga 47%"}, {"frequency_cm-1": 158, "symmetry": "B3 (∥ a)", "relative_intensity": 0, "raman_active": true, "kinetic_energy": "O 100%", "motion": "turns PO₄ groups"}, {"frequency_cm-1": 187, "symmetry": "B1 (∥ c)", "relative_intensity": 4, "raman_active": true, "kinetic_energy": "O 71%, Ga 18%"}, {"frequency_cm-1": 247, "symmetry": "A", "relative_intensity": null, "raman_active": true, "kinetic_energy": "O 66%, Ga 29%"}, {"frequency_cm-1": 264, "symmetry": "B2 (∥ b)", "relative_intensity": 15, "raman_active": true, "kinetic_energy": "Ga 49%, O 49%"}, {"frequency_cm-1": 306, "symmetry": "B1 (∥ c)", "relative_intensity": 0, "raman_active": true, "kinetic_energy": "O 43%, Ga 41%, P 16%"}, {"frequency_cm-1": 323, "symmetry": "B3 (∥ a)", "relative_intensity": 20, "raman_active": true, "kinetic_energy": "Ga 45%, O 43%"}, {"frequency_cm-1": 335, "symmetry": "B2 (∥ b)", "relative_intensity": 0, "raman_active": true, "kinetic_energy": "O 97%", "motion": "bends PO₄ groups"}, {"frequency_cm-1": 340, "symmetry": "A", "relative_intensity": null, "raman_active": true, "kinetic_energy": "O 95%", "motion": "bends PO₄ groups"}, {"frequency_cm-1": 371, "symmetry": "B3 (∥ a)", "relative_intensity": 1, "raman_active": true, "kinetic_energy": "O 79%, P 21%"}, {"frequency_cm-1": 381, "symmetry": "A", "relative_intensity": null, "raman_active": true, "kinetic_energy": "O 90%"}, {"frequency_cm-1": 405, "symmetry": "B1 (∥ c)", "relative_intensity": 11, "raman_active": true, "kinetic_energy": "O 61%, Ga 28%"}, {"frequency_cm-1": 427, "symmetry": "B2 (∥ b)", "relative_intensity": 2, "raman_active": true, "kinetic_energy": "O 48%, Ga 42%"}, {"frequency_cm-1": 498, "symmetry": "A", "relative_intensity": null, "raman_active": true, "kinetic_energy": "O 91%", "motion": "bends PO₄ groups"}, {"frequency_cm-1": 498, "symmetry": "B2 (∥ b)", "relative_intensity": 14, "raman_active": true, "kinetic_energy": "O 89%", "motion": "bends PO₄ groups"}, {"frequency_cm-1": 600, "symmetry": "B3 (∥ a)", "relative_intensity": 7, "raman_active": true, "kinetic_energy": "O 62%, P 37%", "motion": "bends PO₄ groups"}, {"frequency_cm-1": 627, "symmetry": "A", "relative_intensity": null, "raman_active": true, "kinetic_energy": "O 62%, P 27%", "motion": "bends PO₄ groups"}, {"frequency_cm-1": 628, "symmetry": "B1 (∥ c)", "relative_intensity": 5, "raman_active": true, "kinetic_energy": "O 57%, P 31%", "motion": "bends PO₄ groups"}, {"frequency_cm-1": 635, "symmetry": "B2 (∥ b)", "relative_intensity": 0, "raman_active": true, "kinetic_energy": "O 64%, P 24%", "motion": "bends PO₄ groups"}, {"frequency_cm-1": 667, "symmetry": "B1 (∥ c)", "relative_intensity": 14, "raman_active": true, "kinetic_energy": "O 64%, P 29%", "motion": "bends PO₄ groups"}, {"frequency_cm-1": 691, "symmetry": "B3 (∥ a)", "relative_intensity": 2, "raman_active": true, "kinetic_energy": "O 70%, P 24%", "motion": "bends PO₄ groups"}, {"frequency_cm-1": 1043, "symmetry": "A", "relative_intensity": null, "raman_active": true, "kinetic_energy": "O 70%, P 30%", "motion": "stretches P–O antisymmetrically"}, {"frequency_cm-1": 1048, "symmetry": "B2 (∥ b)", "relative_intensity": 3, "raman_active": true, "kinetic_energy": "O 95%", "motion": "stretches P–O symmetrically"}, {"frequency_cm-1": 1052, "symmetry": "B1 (∥ c)", "relative_intensity": 0, "raman_active": true, "kinetic_energy": "O 66%, P 34%", "motion": "stretches P–O antisymmetrically"}, {"frequency_cm-1": 1057, "symmetry": "B2 (∥ b)", "relative_intensity": 100, "raman_active": true, "kinetic_energy": "O 67%, P 33%", "motion": "stretches P–O antisymmetrically"}, {"frequency_cm-1": 1059, "symmetry": "B3 (∥ a)", "relative_intensity": 95, "raman_active": true, "kinetic_energy": "O 64%, P 36%", "motion": "stretches P–O antisymmetrically"}, {"frequency_cm-1": 1059, "symmetry": "A", "relative_intensity": null, "raman_active": true, "kinetic_energy": "O 95%", "motion": "stretches P–O"}, {"frequency_cm-1": 1067, "symmetry": "B1 (∥ c)", "relative_intensity": 93, "raman_active": true, "kinetic_energy": "O 64%, P 35%", "motion": "stretches P–O antisymmetrically"}, {"frequency_cm-1": 1181, "symmetry": "B3 (∥ a)", "relative_intensity": 6, "raman_active": true, "kinetic_energy": "O 64%, P 36%", "motion": "stretches P–O antisymmetrically"}]}, "ground_state": {"method": "r²SCAN", "program": "dft", "energy_above_hull_meV_per_atom": 8, "magnetic_order": "none"}, "notes_on_the_results": {"notes": ["The second strongest line, at 1059 cm⁻¹, is 95% as strong as the strongest, so a small error could make them change places.", "The Born charges, as means over directions and each element's atoms, are 2.94 for Ga, 3.56 for P and −1.63 for O. A line's dipole needn't follow from the mean Born charges, since their principal values run from −2.81 to −0.95 for O.", "The remaining notes are on the crystal's structure and ground state.", "The crystal lies 8 meV per atom above another structure of this formula, a measured one (COD 1518035) in space group P3_121."]}, "run_times": {"this_property": ["r²SCAN DFPT Γ-point phonons, permittivity and Born charges with their ground state (12 atoms, 72 k-points, further k-points of its own for the field's response): 22 s on 16 vCPUs (AMD EPYC)."]}}